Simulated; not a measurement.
{"formula": "Al2O3", "space_group": "R-3c", "property": "relaxed structure and ground state", "method": {"name": "optB86b-vdW", "program": "VASP 6.6.1", "in_general": "The crystal is relaxed with density functional theory in VASP, a plane-wave PAW code, using optB86b-vdW, a nonlocal van der Waals functional, with spin. DFT starts from a learned potential's guess (PET-MAD or PET-OMat) where that lies near the starting structure, and from the starting structure too where the guess goes far. A few collinear magnetic orders are tried wherever a moment survives, and the relaxation keeps the starting symmetry unless such an order lowers it. All this is at 0 K, for perfectly ordered crystals, without zero-point energy, spin–orbit coupling or a Hubbard U. VASP gives the energies, forces and stresses, and our own optimiser moves the atoms and the cell, with the stress corrected for the finite cutoff."}, "structure": {"cell": {"a": 4.791, "c": 13.057}, "sites": [["Al", "12c", 0, 0, 0.1478], ["O", "18e", 0.3061, 0, 0.25]], "relaxed_in": "optB86b-vdW", "starting_structure": "a measured one from the Crystallography Open Database", "before_relaxation": {"space_group": "R-3c", "cell": {"a": 4.758, "c": 12.99}, "sites": [["Al", "12c", 0, 0, 0.1477], ["O", "18e", 0.3062, 0, 0.25]]}}, "values": {"volume_Å3_per_atom": 8.65, "density_g_per_cm3": 3.91, "formation_energy_eV_per_atom": -3.232, "band_gap_eV": 6.11, "least_direct_gap_eV": 6.11, "magnetic_order": "none"}, "measured": ["Measured at 298 K: a = 4.758 Å and c = 12.990 Å (Schreyer et al., Journal of Applied Crystallography, 2014; COD 2300448). The relaxed volume is 1.9% larger. In the measured cell, the relaxed fractional coordinates put every atom within 0.01 Å of its measured place."], "notes_on_the_results": {"notes": ["Relaxed Al₂O₃: space group R-3c, 10 atoms in the primitive cell, 8.65 Å³ per atom, 3.91 g/cm³", "Neighbours: Al has 6 O (3 at 1.87 and 3 at 1.98 Å) [AlO₆ octahedron, angles 80 to 101°]. O has 4 Al (2 at 1.87 and 2 at 1.98 Å). The shortest Al–Al distance is 2.67 Å.", "Formation energy: −3.232 eV per atom, from fcc Al (space group Fm-3m) and O₂ molecules.", "Magnetism: no moments survive from a start with parallel spins.", "Band gap (optB86b-vdW): 6.11 eV, direct, at Γ."]}, "run_times": {"this_calculation": ["VASP, optB86b-vdW single point, 2 runs (10 atoms): 19 s (4×4×4 k-mesh, spin-polarised, light settings) and 31 s (245 k-points) on 16 vCPUs.", "The learned potential PET-OMat, finite-difference Hessian to precondition DFT's relaxation (10 atoms): 10 s on 4 vCPUs (AMD EPYC).", "VASP, optB86b-vdW relaxation (10 atoms, 4×4×4 k-mesh, 3 steps): 32 s on 16 vCPUs (AMD EPYC).", "VASP, optB86b-vdW single point with band energies (10 atoms, 100 k-points, bands at 104 k-points): 47 s on 16 vCPUs (AMD EPYC).", "Together these used 35 vCPU-minutes."]}}